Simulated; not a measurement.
{"formula": "NiTiTeO6", "space_group": "P-31c", "property": "band gap", "method": {"name": "HSE06, without phonons or spin–orbit coupling, but for the values that name the coupling", "program": "dft", "known_error": "In our tests on 44 magnetic insulators of 3d metals, HSE06 missed the measured gap, mostly an edge of absorption, by 0.7 eV on average, and was usually too wide."}, "notes": ["HSE06's band edges were sought on its k-mesh, at points where the ground state's bands lie at or near their edges, and where its own levels pointed to a narrower gap. So a place that symmetry doesn't fix is usually taken from those bands, and is only rough.", "Excitations within a partly filled d shell can absorb light far below this gap.", "That is with the moments along c, and is only an estimate, since a magnet's band edges may be other states in the two methods.", "Coordinates of k are in the reciprocal axes of the conventional cell.", "The remaining notes are on the crystal's structure and ground state.", "r²SCAN+U can choose the wrong magnetic order, or give one to a crystal that really has none."], "values": {"band_gap_eV": 3.87, "gap_type": "indirect", "valence_top_at": "near k = (0.5, −0.17, 0.2)", "conduction_bottom_at": "Γ", "least_direct_gap_eV": 4.17, "least_direct_gap_at": "Γ", "band_gap_with_spin_orbit_eV": 3.87, "sizes_of_the_largest_moments_within_atomic_spheres_μB": {"Ni": 1.77}}, "structure": {"cell": {"a": 5.072, "c": 8.847}, "sites": [["Ni", "2b", 0, 0, 0], ["Ti", "2c", "1/3", "2/3", 0.25], ["Te", "2d", "2/3", "1/3", 0.25], ["O", "12i", 0.0059, 0.3554, 0.6324]], "relaxed_in": "r²SCAN+U (U = 2.4 eV on Ni and 1.4 eV on Ti)", "starting_structure": "a calculated one from the Alexandria database"}, "ground_state": {"method": "r²SCAN+U", "program": "dft", "energy_above_hull_meV_per_atom": 56, "band_gap_eV": 2.81, "band_gap_with_spin_orbit_eV": 2.81, "magnetic_order": "antiferromagnetic"}, "notes_on_the_results": {"notes": ["Spin–orbit coupling doesn't change the gap in r²SCAN+U on this structure, and so is taken not to change HSE06's."]}, "run_times": {"this_property": ["HSE06 single point with band energies (18 atoms, 48 k-points, bands at 4 k-points, spin-polarised): 69 s on 16 vCPUs (AMD EPYC)."]}}